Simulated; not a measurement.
{"formula": "Mg4NCl5", "space_group": "C2/m", "property": "band gap", "method": {"name": "HSE06, without phonons or spin–orbit coupling, but for the values that name the coupling", "program": "dft"}, "values": {"band_gap_eV": 4.82, "gap_type": "direct", "valence_top_at": "Γ", "conduction_bottom_at": "Γ", "least_direct_gap_eV": 4.82, "band_gap_with_spin_orbit_eV": 4.82}, "structure": {"cell": {"a": 15.714, "b": 3.425, "c": 6.944, "beta": 103.22}, "sites": [["Mg", "4i", 0.1385, 0, 0.0747], ["Mg", "4i", 0.4988, 0, 0.7907], ["N", "2a", 0, 0, 0], ["Cl", "2c", 0, 0, 0.5], ["Cl", "4i", 0.3348, 0, 0.1609], ["Cl", "4i", 0.3365, 0, 0.6712]], "relaxed_in": "r²SCAN+rVV10", "starting_structure": "a calculated one from the Alexandria database"}, "ground_state": {"method": "r²SCAN+rVV10", "program": "dft", "energy_above_hull_meV_per_atom": 32, "band_gap_eV": 4.25, "magnetic_order": "none"}, "notes_on_the_results": {"notes": ["Spin–orbit coupling doesn't change the gap in r²SCAN on this structure, and so is taken not to change HSE06's."], "on_the_method": {"known_error": "In our tests on ten ionic halides to which it gave 4 to 6 eV, HSE06 was 1.1 to 2.6 eV narrower than the measured band gap."}}, "run_times": {"this_property": ["HSE06 single point with band energies (10 atoms, 36 k-points, bands at 3 k-points): 10 s on 16 vCPUs (Intel Xeon).", "r²SCAN single point, 2 runs (10 atoms): 7 s (60 k-points) and 15 s (240 k-points) on 4 vCPUs (Intel Xeon).", "r²SCAN single point with band energies, 2 runs (10 atoms, 60 k-points): 8 s (bands at 16 k-points) and 17 s (bands at 86 k-points) on 4 vCPUs (Intel Xeon).", "r²SCAN+SOC single point with band energies (10 atoms, 60 k-points, with a search for the band edges over many further k-points): 14 s on 16 vCPUs (Intel Xeon).", "Together these used 9.5 vCPU-minutes.", "Of these, the runs added for a study of the band edges with spin–orbit coupling (methods run: r²SCAN, r²SCAN+SOC) used 6.9 vCPU-minutes.", "A calculation may also rest on runs that weren't added for it."]}}